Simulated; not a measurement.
{"formula": "MgAl2O4", "space_group": "R3m", "property": "refractive index and optical absorption", "method": {"name": "r²SCAN by independent particles, moved to HSE06's gap, without excitons, local fields, phonons or spin–orbit coupling", "program": "dft", "known_error": "In our tests on 54 crystals with direct gaps over 1.2 eV, it missed the refractive index measured below the gap by 3% on average, while Abbe numbers were about a quarter too high, and absorption near the edge was often only half the measured."}, "notes": ["The onsets share the error of HSE06's gap. In our tests on 19 crystals other than halides to which it gave over 6 eV, HSE06 missed the measured gap, mostly an edge of absorption, by 0.65 eV on average, and was usually too narrow.", "The remaining notes are on the crystal's structure and ground state.", "The gap in r²SCAN is typically 20 to 30% too narrow, by our tests."], "values": {"refractive_index_at_long_wavelengths": 1.67, "electronic_permittivity": 2.79, "refractive_index_at_589_nm": 1.68, "birefringence_at_long_wavelengths": 0.0, "birefringence_at_589_nm": 0.0, "abbe_number": 78, "onset_of_direct_absorption_at_1_per_μm_eV": 6.75, "onset_above_band_gap_eV": 0.4, "onset_of_direct_absorption_at_10_per_μm_eV": 7.59, "direct_absorption_at_589_nm_per_μm": 0, "efficiency_of_an_ideal_solar_cell_0.5_μm_thick_by_direct_absorption_percent": 0.0}, "measured": ["Measured on MgAl2O4 (Fd-3m): electronic permittivity 3 (square of refractive index).", "Measured on MgAl2O4 (Fd-3m): electronic permittivity 2.96 (square of refractive index).", "Measured on MgAl2O4 (cubic spinel, Fd-3m): refractive index 1.72 (ceramic).", "Measured on MgAl2O4 (spinel, Fd-3m): refractive index 1.715 (at 589 nm).", "Measured on MgAl2O4 (spinel, Fd-3m): refractive index 1.719 (ceramic, at 546 nm)."], "structure": {"cell": {"a": 5.708, "c": 56.065}, "sites": [["Mg", "3a", 0, 0, 0], ["Mg", "3a", 0, 0, 0.0602], ["Mg", "3a", 0, 0, 0.1548], ["Mg", "3a", 0, 0, 0.2488], ["Mg", "3a", 0, 0, 0.3111], ["Mg", "3a", 0, 0, 0.4042], ["Mg", "3a", 0, 0, 0.5617], ["Mg", "3a", 0, 0, 0.8105], ["Al", "3a", 0, 0, 0.4993], ["Al", "3a", 0, 0, 0.6555], ["Al", "3a", 0, 0, 0.7501], ["Al", "3a", 0, 0, 0.9058], ["Al", "9b", 0.1622, 0.8378, 0.1135], ["Al", "9b", 0.1639, 0.8361, 0.3633], ["Al", "9b", 0.1642, 0.8358, 0.8638], ["Al", "9b", 0.1664, 0.8336, 0.6139], ["O", "3a", 0, 0, 0.0952], ["O", "3a", 0, 0, 0.2133], ["O", "3a", 0, 0, 0.3451], ["O", "3a", 0, 0, 0.4665], ["O", "3a", 0, 0, 0.5961], ["O", "3a", 0, 0, 0.7175], ["O", "3a", 0, 0, 0.846], ["O", "3a", 0, 0, 0.9646], ["O", "9b", 0.1459, 0.8541, 0.6772], ["O", "9b", 0.1489, 0.8511, 0.9272], ["O", "9b", 0.1599, 0.8401, 0.428], ["O", "9b", 0.1635, 0.8365, 0.178], ["O", "9b", 0.1794, 0.8206, 0.0478], ["O", "9b", 0.1805, 0.8195, 0.7985], ["O", "9b", 0.1848, 0.8152, 0.2998], ["O", "9b", 0.1856, 0.8144, 0.5502]], "relaxed_in": "r²SCAN", "starting_structure": "a calculated one from the Materials Project"}, "ground_state": {"method": "r²SCAN", "program": "dft", "energy_above_hull_meV_per_atom": 19, "magnetic_order": "none"}, "notes_on_the_results": {"notes": ["Every transition is moved up by 0.99 eV, which makes the least direct gap 6.36 eV, as in HSE06. That is also its band gap.", "The transition across r²SCAN's least direct gap, at Γ, is weak: its Kane energy 2|p|²/m is 0.63 eV, as a mean over polarisations (0.94 across c and 0.00 along c). That is summed over the 2 transitions within about 0.03 eV of the lowest. The first transition at that point whose mean Kane energy is 1 eV or more lies 0.42 eV higher.", "Direct absorption that is under 1 per μm, but can still matter in a thick piece, begins at the least direct gap of 6.36 eV.", "The polarisations' onsets lie close together: their spread, from where one reaches 1 per μm to where all do, is 0.05 eV.", "Up to 13 eV, the mean ε₂, smoothed by 0.1 eV, has a peak of 3.2 at 11.9 eV.", "The remaining notes are on the crystal's structure and ground state.", "The crystal lies 19 meV per atom above another structure of this formula, a measured one (COD 9005807) in space group Fd-3m."]}, "run_times": {"this_property": ["HSE06 single point with band energies (56 atoms, 16 k-points, bands at 3 k-points): 90 s on 16 vCPUs (Intel Xeon).", "r²SCAN single point with independent-particle optics (56 atoms, 49 k-points, 291 bands, k·p interpolation between the k-points): 49 s on 16 vCPUs (AMD EPYC).", "r²SCAN single point with independent-particle optics (56 atoms, 49 k-points, 1 k-point for the optics, 89 empty bands): 23 s on 16 vCPUs (AMD EPYC).", "Together these used 43 vCPU-minutes."]}}